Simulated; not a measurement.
{"series": "Core levels after adsorption of compounds of Hf on amorphous InGaZnO₄ with 6.9 OH per nm²", "what_changes": "the ligands", "about": "These values are gathered from the members' own records, and the series may have further members that aren't given here. A pair of members is compared in the methods that have both. The methods disagree on it if two put it in opposite orders, each by more than any stated margin, and it's otherwise too close to tell if one is within that margin. Signs are counted likewise. A percentage is null where the mean size is within the margin. Agreement between methods doesn't show that they're right.", "quantities": [{"quantity": "Hf 4f7/2 binding energy from the clean face's vacuum level, in eV", "methods_and_checks": ["Plane-wave PAW DFT in VASP 6.6.1, as the difference of total energies with and without a core hole, corrected on a surface for the hole's periodic images. Each functional takes the same structure, which r²SCAN+rVV10 in our DFT code relaxed, mostly from a learned potential's proposal. Each element's binding energies are tied to one measured line, so the functionals' agreement on their size shows little, and it's their changes between members that test them. The runs have a frozen core, and on our test molecules r²SCAN's 2p shifts of Al, Si, P and S were on average 6 to 7% larger than all-electron PySCF's, by up to 0.6 eV, and some metals' were off by as large a share or more. A small shift whose initial- and final-state parts nearly cancel can be off by a larger one. A member with unlike atoms of an element gives the sort that its note names. Unless the quantity names an element, that atom can be of another element from one member to the next, as the one that binds comes first. Outside metals each face has its own zero, its vacuum level, so a change of binding energy between faces includes that of their potentials, and spectra wouldn't show it as it stands. Members can differ in their site and coverage, and their own records have the known errors."], "members": [{"member": "HfCl4", "note": "4f7/2 of Hf in HfCl4, bonded to 4 Cl, and to 2 O of the surface; its own record has a doubt; its sort is unchecked against measurements", "r²SCAN": 21.74, "HSE06": 21.8, "PBEsol": 21.27}, {"member": "Hf(NMe2)4", "note": "4f7/2 of Hf in Hf(NMe2)4, bonded to 4 N, and to O of the surface; its sort is unchecked against measurements", "r²SCAN": 20.23, "HSE06": 20.26, "PBEsol": 19.87}, {"member": "HfCp(NMe2)3", "note": "4f7/2 of Hf in HfCp(NMe2)3, bonded to 3 N and 5 C, and to O of the surface; its sort is unchecked against measurements", "r²SCAN": 20.87, "HSE06": 20.84, "PBEsol": 20.49}, {"member": "Hf(NEtMe)4", "note": "4f7/2 of Hf in Hf(NEtMe)4, bonded to 4 N, and to O of the surface; its sort is unchecked against measurements", "r²SCAN": 20.21, "HSE06": 20.23, "PBEsol": 19.85}], "agreement": {"margin": 0.1, "all methods": {"on_each_member's_sign": {"agree": 4, "disagree": 0}, "on_each_pair's_order": {"agree": 5, "disagree": 0, "too_close_to_tell": 1}}, "HSE06 against r²SCAN": {"on_each_member's_sign": {"agree": 4, "disagree": 0}, "on_each_pair's_order": {"agree": 5, "disagree": 0, "too_close_to_tell": 1}, "mean_difference": 0.02, "mean_absolute_difference_as_percent_of_the_mean_size": 0.2, "mean_absolute_difference_in_changes_between_members_as_percent_of_their_mean_size": 5.4}, "PBEsol against r²SCAN": {"on_each_member's_sign": {"agree": 4, "disagree": 0}, "on_each_pair's_order": {"agree": 5, "disagree": 0, "too_close_to_tell": 1}, "mean_difference": -0.393, "mean_absolute_difference_as_percent_of_the_mean_size": 1.9, "mean_absolute_difference_in_changes_between_members_as_percent_of_their_mean_size": 6.7}}}, {"quantity": "shift of the named atom's line from the free molecule's, in eV", "methods_and_checks": ["Plane-wave PAW DFT in VASP 6.6.1, as the difference of total energies with and without a core hole, corrected on a surface for the hole's periodic images. Each functional takes the same structure, which r²SCAN+rVV10 in our DFT code relaxed, mostly from a learned potential's proposal. Each element's binding energies are tied to one measured line, so the functionals' agreement on their size shows little, and it's their changes between members that test them. The runs have a frozen core, and on our test molecules r²SCAN's 2p shifts of Al, Si, P and S were on average 6 to 7% larger than all-electron PySCF's, by up to 0.6 eV, and some metals' were off by as large a share or more. A small shift whose initial- and final-state parts nearly cancel can be off by a larger one. A member with unlike atoms of an element gives the sort that its note names. Unless the quantity names an element, that atom can be of another element from one member to the next, as the one that binds comes first. Outside metals each face has its own zero, its vacuum level, so a change of binding energy between faces includes that of their potentials, and spectra wouldn't show it as it stands. Members can differ in their site and coverage, and their own records have the known errors."], "members": [{"member": "HfCl4", "note": "4f7/2 of Hf in HfCl4, bonded to 4 Cl, and to 2 O of the surface; counted from free HfCl4's Hf bonded to 4 Cl; its own record has a doubt; its sort is unchecked against measurements", "r²SCAN": -2.53, "HSE06": -2.47, "PBEsol": -2.62}, {"member": "Hf(NMe2)4", "note": "4f7/2 of Hf in Hf(NMe2)4, bonded to 4 N, and to O of the surface; counted from free Hf(NMe2)4's Hf bonded to 4 N; its sort is unchecked against measurements", "r²SCAN": 0.04, "HSE06": 0.07, "PBEsol": -0.05}, {"member": "HfCp(NMe2)3", "note": "4f7/2 of Hf in HfCp(NMe2)3, bonded to 3 N and 5 C, and to O of the surface; counted from free HfCp(NMe2)3's Hf bonded to 3 N and 5 C; its sort is unchecked against measurements", "r²SCAN": 0.42, "HSE06": 0.46, "PBEsol": 0.32}, {"member": "Hf(NEtMe)4", "note": "4f7/2 of Hf in Hf(NEtMe)4, bonded to 4 N, and to O of the surface; counted from free Hf(NEtMe)4's Hf bonded to 4 N; its sort is unchecked against measurements", "r²SCAN": 0.07, "HSE06": 0.11, "PBEsol": -0.01}], "agreement": {"margin": 0.1, "all methods": {"on_each_member's_sign": {"agree": 2, "disagree": 0, "too_close_to_tell": 2}, "on_each_pair's_order": {"agree": 5, "disagree": 0, "too_close_to_tell": 1}}, "HSE06 against r²SCAN": {"on_each_member's_sign": {"agree": 2, "disagree": 0, "too_close_to_tell": 2}, "on_each_pair's_order": {"agree": 5, "disagree": 0, "too_close_to_tell": 1}, "mean_difference": 0.0425, "mean_absolute_difference_as_percent_of_the_mean_size": 5.6, "mean_absolute_difference_in_changes_between_members_as_percent_of_their_mean_size": 1.0}, "PBEsol against r²SCAN": {"on_each_member's_sign": {"agree": 2, "disagree": 0, "too_close_to_tell": 2}, "on_each_pair's_order": {"agree": 5, "disagree": 0, "too_close_to_tell": 1}, "mean_difference": -0.09, "mean_absolute_difference_as_percent_of_the_mean_size": 11.8, "mean_absolute_difference_in_changes_between_members_as_percent_of_their_mean_size": 0.7}}}, {"quantity": "shift from the substrate's own line, of a surface atom that the species has changed, in eV", "methods_and_checks": ["Plane-wave PAW DFT in VASP 6.6.1, as the difference of total energies with and without a core hole, corrected on a surface for the hole's periodic images. Each functional takes the same structure, which r²SCAN+rVV10 in our DFT code relaxed, mostly from a learned potential's proposal. Each element's binding energies are tied to one measured line, so the functionals' agreement on their size shows little, and it's their changes between members that test them. The runs have a frozen core, and on our test molecules r²SCAN's 2p shifts of Al, Si, P and S were on average 6 to 7% larger than all-electron PySCF's, by up to 0.6 eV, and some metals' were off by as large a share or more. A small shift whose initial- and final-state parts nearly cancel can be off by a larger one. A member with unlike atoms of an element gives the sort that its note names. Unless the quantity names an element, that atom can be of another element from one member to the next, as the one that binds comes first. Outside metals each face has its own zero, its vacuum level, so a change of binding energy between faces includes that of their potentials, and spectra wouldn't show it as it stands. Members can differ in their site and coverage, and their own records have the known errors."], "members": [{"member": "HfCl4", "note": "2p3/2 of surface Zn bonded to 4 O, and to Cl of the species; its own record has a doubt; its sort is unchecked against measurements", "r²SCAN": 0.21, "HSE06": 0.2, "PBEsol": 0.15}, {"member": "Hf(NMe2)4", "note": "1s of surface O bonded to H and Ga, and to Hf of the species; its sort is unchecked against measurements", "r²SCAN": 1.78, "HSE06": 1.8, "PBEsol": 1.59}, {"member": "HfCp(NMe2)3", "note": "1s of surface O bonded to H and Ga, and to Hf of the species; its sort is unchecked against measurements", "r²SCAN": 2.01, "HSE06": 2.01, "PBEsol": 1.83}, {"member": "Hf(NEtMe)4", "note": "1s of surface O bonded to H and Ga, and to Hf of the species; its sort is unchecked against measurements", "r²SCAN": 1.69, "HSE06": 1.71, "PBEsol": 1.52}], "agreement": {"margin": 0.1, "all methods": {"on_each_member's_sign": {"agree": 4, "disagree": 0}, "on_each_pair's_order": {"agree": 5, "disagree": 0, "too_close_to_tell": 1}}, "HSE06 against r²SCAN": {"on_each_member's_sign": {"agree": 4, "disagree": 0}, "on_each_pair's_order": {"agree": 5, "disagree": 0, "too_close_to_tell": 1}, "mean_difference": 0.0075, "mean_absolute_difference_as_percent_of_the_mean_size": 0.9, "mean_absolute_difference_in_changes_between_members_as_percent_of_their_mean_size": 2.0}, "PBEsol against r²SCAN": {"on_each_member's_sign": {"agree": 4, "disagree": 0}, "on_each_pair's_order": {"agree": 5, "disagree": 0, "too_close_to_tell": 1}, "mean_difference": -0.15, "mean_absolute_difference_as_percent_of_the_mean_size": 10.5, "mean_absolute_difference_in_changes_between_members_as_percent_of_their_mean_size": 7.3}}}, {"quantity": "N 1s binding energy from the clean face's vacuum level, in eV", "methods_and_checks": ["Plane-wave PAW DFT in VASP 6.6.1, as the difference of total energies with and without a core hole, corrected on a surface for the hole's periodic images. Each functional takes the same structure, which r²SCAN+rVV10 in our DFT code relaxed, mostly from a learned potential's proposal. Each element's binding energies are tied to one measured line, so the functionals' agreement on their size shows little, and it's their changes between members that test them. The runs have a frozen core, and on our test molecules r²SCAN's 2p shifts of Al, Si, P and S were on average 6 to 7% larger than all-electron PySCF's, by up to 0.6 eV, and some metals' were off by as large a share or more. A small shift whose initial- and final-state parts nearly cancel can be off by a larger one. A member with unlike atoms of an element gives the sort that its note names. Unless the quantity names an element, that atom can be of another element from one member to the next, as the one that binds comes first. Outside metals each face has its own zero, its vacuum level, so a change of binding energy between faces includes that of their potentials, and spectra wouldn't show it as it stands. Members can differ in their site and coverage, and their own records have the known errors."], "members": [{"member": "Hf(NMe2)4", "note": "1s of N in Hf(NMe2)4, bonded to 2 C and Hf, and to Ga of the surface; its sort is unchecked against measurements", "r²SCAN": 403.41, "HSE06": 403.52, "PBEsol": 403.52}, {"member": "HfCp(NMe2)3", "note": "1s of N in HfCp(NMe2)3, bonded to 2 C and Hf, and to Ga of the surface; its sort is unchecked against measurements", "r²SCAN": 403.28, "HSE06": 403.37, "PBEsol": 403.4}, {"member": "Hf(NEtMe)4", "note": "1s of N in Hf(NEtMe)4, bonded to 2 C and Hf, and to Ga of the surface; its sort is unchecked against measurements", "r²SCAN": 403.28, "HSE06": 403.41, "PBEsol": 403.4}], "agreement": {"margin": 0.1, "all methods": {"on_each_member's_sign": {"agree": 3, "disagree": 0}, "on_each_pair's_order": {"agree": 2, "disagree": 0, "too_close_to_tell": 1}}, "HSE06 against r²SCAN": {"on_each_member's_sign": {"agree": 3, "disagree": 0}, "on_each_pair's_order": {"agree": 2, "disagree": 0, "too_close_to_tell": 1}, "mean_difference": 0.11, "mean_absolute_difference_as_percent_of_the_mean_size": 0.0, "mean_absolute_difference_in_changes_between_members_as_percent_of_their_mean_size": null}, "PBEsol against r²SCAN": {"on_each_member's_sign": {"agree": 3, "disagree": 0}, "on_each_pair's_order": {"agree": 2, "disagree": 0, "too_close_to_tell": 1}, "mean_difference": 0.117, "mean_absolute_difference_as_percent_of_the_mean_size": 0.0, "mean_absolute_difference_in_changes_between_members_as_percent_of_their_mean_size": null}}}, {"quantity": "C 1s binding energy from the clean face's vacuum level, in eV", "methods_and_checks": ["Plane-wave PAW DFT in VASP 6.6.1, as the difference of total energies with and without a core hole, corrected on a surface for the hole's periodic images. Each functional takes the same structure, which r²SCAN+rVV10 in our DFT code relaxed, mostly from a learned potential's proposal. Each element's binding energies are tied to one measured line, so the functionals' agreement on their size shows little, and it's their changes between members that test them. The runs have a frozen core, and on our test molecules r²SCAN's 2p shifts of Al, Si, P and S were on average 6 to 7% larger than all-electron PySCF's, by up to 0.6 eV, and some metals' were off by as large a share or more. A small shift whose initial- and final-state parts nearly cancel can be off by a larger one. A member with unlike atoms of an element gives the sort that its note names. Unless the quantity names an element, that atom can be of another element from one member to the next, as the one that binds comes first. Outside metals each face has its own zero, its vacuum level, so a change of binding energy between faces includes that of their potentials, and spectra wouldn't show it as it stands. Members can differ in their site and coverage, and their own records have the known errors."], "members": [{"member": "Hf(NMe2)4", "note": "1s of C in Hf(NMe2)4, bonded to 3 H and N; its sort is unchecked against measurements", "r²SCAN": 290.42, "HSE06": 290.47, "PBEsol": 290.37}, {"member": "HfCp(NMe2)3", "note": "1s of C in HfCp(NMe2)3, bonded to 3 H and N; its sort is unchecked against measurements", "r²SCAN": 290.38, "HSE06": 290.43, "PBEsol": 290.29}, {"member": "Hf(NEtMe)4", "note": "1s of C in Hf(NEtMe)4, bonded to 3 H and N; the mean of 2 at 289.84 and 2 at 290.48 in r²SCAN; its sort is unchecked against measurements", "r²SCAN": 290.16, "HSE06": 290.21, "PBEsol": 290.06}], "agreement": {"margin": 0.1, "all methods": {"on_each_member's_sign": {"agree": 3, "disagree": 0}, "on_each_pair's_order": {"agree": 2, "disagree": 0, "too_close_to_tell": 1}}, "HSE06 against r²SCAN": {"on_each_member's_sign": {"agree": 3, "disagree": 0}, "on_each_pair's_order": {"agree": 2, "disagree": 0, "too_close_to_tell": 1}, "mean_difference": 0.05, "mean_absolute_difference_as_percent_of_the_mean_size": 0.0, "mean_absolute_difference_in_changes_between_members_as_percent_of_their_mean_size": 0.0}, "PBEsol against r²SCAN": {"on_each_member's_sign": {"agree": 3, "disagree": 0}, "on_each_pair's_order": {"agree": 2, "disagree": 0, "too_close_to_tell": 1}, "mean_difference": -0.08, "mean_absolute_difference_as_percent_of_the_mean_size": 0.0, "mean_absolute_difference_in_changes_between_members_as_percent_of_their_mean_size": 19.2}}}]}